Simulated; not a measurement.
{"material": "amorphous Ge₃₆S₃₆Te₂₈", "family": "selector and phase-change alloys", "design": {"base": "Te", "second": "Ge", "second_percent": 36, "third": "S", "third_percent": 36, "fourth": null, "fourth_percent": 0}, "nominal_atomic_percent": {"Ge": 36.0, "S": 36.0, "Te": 28.0}, "method": "One cell of this glass, which learned potentials quenched from the melt and DFT then relaxed. One cell's values scatter about the glass's. The melts were cooled under a load, which was chosen to bring six trial glasses near their measured densities. So fast a quench leaves more disorder than a real glass has, and the composition may really crystallise or unmix. VASP then calculated the cells in r²SCAN+rVV10 at one k-point, without spin. A cell counts as relaxed if no force is over 0.15 eV/Å. A learned potential proposes how the ions follow a strain or a field, and directions in which it slides are pinned. That can leave one cell's modulus a fifth too high. The moduli are Voigt's averages, an upper bound. Neighbours are counted within 0.4 Å of the sum of their covalent radii but not across four-membered rings, and their means are over the atoms. The mean bond length averages each kind of bond's median. The formation energy is from the elements' crystals and molecules, whose runs had their own cutoff and k-meshes, with no correction. The electrons' responses are plain r²SCAN's. The spectrum is of independent electrons on a finer mesh, with the empty bands raised by HSE06's shift. Tauc's line is fitted where α is 100,000 to 400,000 per cm. The index is at 1550 nm, from that spectrum alone. The index leaves out the defects' absorption, below the Tauc gap or under 0.25 eV in r²SCAN. A nearly gapless cell's index can be a fifth from the others'.", "check_against_measurements": {"summary": "Against measurements on chalcogenide films and glasses, this method's mean error, and its root-mean-square error in a change, were: density 3% low and 4% (32 cases, and 1 with no value); Young's modulus 14% low and 20% (32 cases); index 7% high and 11% (18 cases); dielectric constant κ 4% high and 24% (8 cases, and 2 with no value); Tauc gap 22% low and 29% (27 cases). Over amorphous materials of all sorts, they were 1% high and 2% for 50 bond lengths, and 1% high and 13% for 53 coordination numbers. Between like materials the Tauc gap did no better than predicting no change. There were too few cases to judge dielectric constant κ. No formation energy or thermal conductivity was compared.", "properties": {"density": {"bar": "met", "least_change_taken_as_resolved": "10%"}, "Young's modulus": {"bar": "missed, with an error in a change of 20%, against a bar of 13% and 44% for predicting no change", "least_change_taken_as_resolved": "22%"}, "refractive index": {"bar": "missed, with an error in a change of 11%, against a bar of 3.5% and 22% for predicting no change", "least_change_taken_as_resolved": "13%"}, "mean bond length": {"bar": "missed, with an error in a change of 2.7% among films, against a bar of 2% and 22% for predicting no change", "least_change_taken_as_resolved": "4%"}, "mean coordination number": {"bar": "missed, with an error in a change of 13% (15% among films), against a bar of 10% and 69% for predicting no change", "least_change_taken_as_resolved": "17%"}}, "failed": {"Tauc gap, between like materials": "an error in a change of 29%, against a bar of 9% and 24% for predicting no change"}}, "atoms_in_the_cell": {"Ge": 36, "S": 36, "Te": 28}, "density_g_per_cm3": 4.112, "youngs_modulus_gpa": 23.059, "mean_coordination": 2.7, "mean_bond_length_angstrom": 2.423, "formation_energy_ev_per_atom": -0.123, "static_dielectric_constant": 12.366, "refractive_index": 2.922, "tauc_gap_ev": 0.995, "bulk_modulus_gpa": 14.647, "shear_modulus_gpa": 9.316, "electronic_dielectric_constant": 7.981, "hse06_gap_between_levels_at_gamma_ev": 1.368, "failures": [], "structure_from_the_learned_potential": {"cubic_cell_side_angstrom": 14.357, "positions_angstrom": {"Ge": [[12.221, 8.034, 3.703], [7.574, 12.745, 3.877], [8.104, 12.535, 0.01], [3.385, 4.782, 11.31], [11.819, 12.409, 9.582], [3.566, 0.341, 2.708], [11.21, 2.955, 11.418], [8.633, 1.221, 2.158], [4.233, 3.624, 1.992], [8.698, 5.762, 12.393], [8.477, 12.507, 7.463], [7.406, 12.834, 10.874], [10.096, 8.915, 7.109], [11.9, 7.562, 0.327], [2.543, 13.612, 0.479], [11.561, 4.738, 2.348], [11.049, 13.402, 12.865], [6.578, 6.346, 9.482], [5.433, 10.216, 2.105], [10.824, 0.587, 7.182], [14.265, 9.907, 8.045], [3.932, 13.078, 11.372], [3.02, 10.374, 9.406], [9.945, 9.2, 12.143], [5.753, 0.114, 3.938], [11.535, 6.533, 10.572], [4.749, 6.855, 2.104], [3.705, 6.656, 14.152], [2.078, 10.442, 1.251], [1.4, 8.068, 3.763], [2.378, 11.347, 3.534], [2.953, 2.477, 13.725], [1.454, 13.358, 8.787], [13.805, 2.165, 8.771], [12.121, 2.971, 5.325], [9.569, 5.384, 6.956]], "S": [[10.96, 5.036, 12.446], [2.997, 12.04, 7.909], [1.322, 1.164, 0.012], [9.266, 7.319, 10.657], [13.875, 12.314, 8.208], [12.905, 5.604, 0.794], [5.603, 14.039, 10.196], [12.513, 0.814, 5.6], [14.033, 6.813, 4.327], [6.943, 11.58, 12.718], [1.039, 9.78, 10.153], [3.28, 2.459, 3.603], [5.947, 4.974, 2.371], [10.169, 11.786, 14.207], [12.728, 12.446, 11.822], [12.153, 0.7, 9.151], [7.602, 0.302, 0.315], [4.557, 10.908, 4.006], [1.533, 8.28, 1.536], [4.253, 10.868, 11.202], [5.021, 5.474, 12.691], [7.99, 11.304, 9.336], [6.475, 8.277, 2.225], [11.203, 6.84, 6.915], [6.932, 1.972, 3.43], [1.13, 10.022, 4.801], [12.524, 9.13, 1.771], [10.623, 6.443, 3.45], [1.799, 13.636, 10.976], [4.164, 10.473, 0.328], [3.188, 2.57, 11.526], [7.475, 11.346, 1.948], [13.074, 3.434, 3.355], [4.319, 13.893, 13.38], [10.666, 12.597, 6.995], [4.925, 2.267, 0.386]], "Te": [[7.487, 10.907, 5.7], [12.642, 8.433, 12.377], [7.226, 6.406, 6.866], [9.331, 7.756, 0.106], [5.154, 0.103, 6.449], [1.65, 1.329, 7.698], [11.576, 10.038, 5.139], [9.995, 3.617, 8.953], [7.542, 3.861, 10.255], [11.82, 9.564, 9.177], [0.539, 11.509, 13.771], [4.33, 8.781, 7.809], [13.886, 3.105, 11.198], [9.718, 3.345, 0.98], [9.3, 0.215, 11.253], [1.883, 13.664, 4.473], [2.483, 8.245, 12.457], [12.128, 0.659, 0.256], [13.166, 4.258, 7.37], [2.514, 6.76, 7.874], [13.422, 12.881, 1.396], [2.121, 4.707, 0.72], [7.768, 0.64, 7.239], [9.918, 13.783, 3.517], [1.061, 5.977, 11.662], [9.588, 3.488, 5.153], [4.275, 4.794, 8.818], [3.485, 6.674, 4.375]]}}, "structure_relaxed_by_dft": {"cubic_cell_side_angstrom": 14.366, "positions_angstrom": {"Ge": [[12.259, 7.983, 3.708], [7.586, 12.759, 3.881], [8.096, 12.533, 0.032], [3.34, 4.76, 11.301], [11.732, 12.477, 9.637], [3.625, 0.389, 2.656], [11.13, 3.007, 11.482], [8.67, 1.199, 2.18], [4.294, 3.61, 1.982], [8.569, 5.882, 12.448], [8.509, 12.557, 7.477], [7.431, 12.864, 10.93], [10.058, 8.935, 7.158], [11.972, 7.592, 0.3], [2.592, 13.567, 0.551], [11.626, 4.706, 2.312], [11.058, 13.487, 12.942], [6.489, 6.453, 9.436], [5.455, 10.245, 2.024], [10.849, 0.585, 7.123], [14.261, 9.989, 8.026], [3.96, 13.075, 11.392], [3.015, 10.394, 9.37], [9.994, 9.266, 12.132], [5.775, 0.104, 3.906], [11.436, 6.517, 10.578], [4.799, 6.857, 2.035], [3.728, 6.596, 14.131], [2.081, 10.408, 1.18], [1.422, 8.063, 3.76], [2.368, 11.373, 3.441], [2.958, 2.437, 13.739], [1.421, 13.381, 8.828], [13.786, 2.18, 8.82], [12.176, 2.97, 5.317], [9.561, 5.376, 7.008]], "S": [[10.845, 5.097, 12.476], [2.907, 12.051, 7.856], [1.343, 1.12, 0.056], [9.2, 7.413, 10.667], [13.824, 12.402, 8.269], [12.936, 5.59, 0.739], [5.621, 14.033, 10.193], [12.62, 0.831, 5.632], [14.074, 6.815, 4.419], [6.939, 11.563, 12.74], [1.042, 9.769, 10.111], [3.392, 2.491, 3.65], [6.008, 4.986, 2.334], [10.178, 11.833, 14.241], [12.701, 12.488, 11.848], [12.108, 0.756, 9.188], [7.565, 0.282, 0.384], [4.558, 10.908, 3.921], [1.626, 8.216, 1.53], [4.285, 10.858, 11.155], [5.029, 5.414, 12.66], [8.16, 11.365, 9.403], [6.503, 8.296, 2.148], [11.197, 6.846, 7.053], [6.967, 1.986, 3.42], [1.153, 10.036, 4.759], [12.699, 9.082, 1.802], [10.672, 6.381, 3.451], [1.807, 13.612, 11.015], [4.179, 10.465, 0.246], [3.118, 2.548, 11.524], [7.532, 11.311, 1.955], [13.14, 3.416, 3.339], [4.353, 13.904, 13.393], [10.692, 12.598, 6.938], [4.962, 2.261, 0.345]], "Te": [[7.429, 10.952, 5.762], [12.685, 8.445, 12.333], [7.196, 6.331, 6.824], [9.42, 7.906, 0.166], [5.174, 0.06, 6.442], [1.631, 1.353, 7.749], [11.355, 9.97, 5.015], [9.869, 3.588, 9.014], [7.448, 3.956, 10.351], [11.829, 9.622, 9.193], [0.468, 11.406, 13.734], [4.264, 8.792, 7.711], [13.852, 3.079, 11.28], [9.803, 3.267, 0.943], [9.248, 0.317, 11.386], [1.904, 13.688, 4.401], [2.523, 8.201, 12.479], [12.302, 0.612, 0.361], [13.127, 4.276, 7.407], [2.441, 6.79, 7.864], [13.312, 12.64, 1.363], [2.158, 4.656, 0.719], [7.751, 0.687, 7.235], [9.957, 13.773, 3.546], [1.019, 5.946, 11.7], [9.616, 3.456, 5.214], [4.215, 4.813, 8.797], [3.519, 6.635, 4.295]]}}, "run_times": ["melt and quench on a learned NEP in LAMMPS, and an anneal on PET-MAD-S 1.6, 6 runs (100 atoms): 1,160 to 1,231 s each on 4 vCPUs (AMD EPYC).", "r²SCAN+rVV10 relaxation in VASP, 6 runs (100 atoms): 561 to 2,562 s each on 16 vCPUs (AMD EPYC).", "r²SCAN response to a field in VASP, 4 runs (100 atoms): 1,311 to 2,131 s each on 16 vCPUs (AMD EPYC, Intel Xeon).", "r²SCAN+rVV10 force constants in VASP, 4 runs (100 atoms): 567 to 896 s each on 16 vCPUs (AMD EPYC, Intel Xeon).", "r²SCAN+rVV10 elastic constants in VASP, 6 runs (100 atoms): 937 to 2,068 s each on 16 vCPUs (AMD EPYC).", "HSE06 levels in VASP, 4 runs (100 atoms): 150 to 265 s each on 16 vCPUs (AMD EPYC, Intel Xeon).", "r²SCAN optical spectrum in VASP, 4 runs (100 atoms): 489 to 1,478 s each on 16 vCPUs (AMD EPYC)."]}